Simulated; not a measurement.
{"formula": "FePd6Cu2", "space_group": "C2/m", "property": "band gap", "method": {"name": "HSE06, without phonons or spin–orbit coupling", "program": "dft", "known_error": "In our tests HSE06 closed several narrow gaps, of up to 0.3 eV, and an optical one of 0.75 eV. A zero can also be false where the real crystal has a lower symmetry."}, "notes": ["The remaining notes are on the crystal's structure and ground state.", "r²SCAN puts the magnetic metals Cr, Fe and Co too low in energy beside many of their compounds, so one that has been made can seem unstable, most of all where that element is among its competing phases.", "r²SCAN can give a metal moments that are too large, or that the real one lacks, and can choose the wrong order."], "caution": "The crystal's structure or ground state is in some doubt; see the notes after the results.", "values": {"band_gap_eV": 0.0}, "structure": {"cell": {"a": 8.327, "b": 3.914, "c": 7.995, "beta": 104.96}, "sites": [["Fe", "2a", 0, 0, 0], ["Pd", "4i", 0.0024, 0, 0.3205], ["Pd", "4i", 0.3338, 0, 0.4444], ["Pd", "4i", 0.338, 0, 0.1035], ["Cu", "4i", 0.3281, 0, 0.7748]], "relaxed_in": "r²SCAN", "starting_structure": "a calculated one from the Alexandria database"}, "ground_state": {"method": "r²SCAN", "program": "dft", "energy_above_hull_meV_per_atom": 26, "band_gap_eV": 0.0, "magnetic_order": "ferromagnetic"}, "notes_on_the_results": {"notes": ["Neither spin has a gap at the Fermi level in HSE06.", "The remaining notes are on the crystal's structure and ground state.", "The crystal lies 26 meV per atom above another structure of this formula, one built by analogy with a form of FeNi₂Pd₆, in space group Fmmm."]}, "run_times": {"this_property": ["HSE06 single point with band energies (9 atoms, 144 k-points, bands at 15 k-points, spin-polarised): 2.0 min on 16 vCPUs (Intel Xeon).", "HSE06 single point (9 atoms, 144 k-points, spin-polarised): 93 s on 16 vCPUs (Intel Xeon).", "Together these used 57 vCPU-minutes."]}}